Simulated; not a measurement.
{"formula": "CdZnGe2As4", "space_group": "I-4", "property": "electric field gradients and quadrupole couplings", "method": {"name": "r²SCAN", "program": "dft", "known_error": "In our tests on 74 crystals, 83 quadrupole couplings of various elements lay typically 10% from the measured ones, and within 25% four times in five, though small ones can be far off."}, "notes": ["The gradients are for atoms at rest. Vzz is the tensor's principal value of largest size. A coupling is the size of eQVzz/h, for the isotope's tabulated quadrupole moment Q (Stone, IAEA, INDC(NDS)-0833, 2021). A site's number counts its element's sites in the structure's order."], "caution": "The crystal's structure or ground state is in some doubt; see the notes after the results.", "values": {"sites": {"Cd": {"Vzz_1e21_V_per_m2": 1.96, "asymmetry": 0.0}, "Zn": {"Vzz_1e21_V_per_m2": 1.77, "asymmetry": 0.0, "isotope": "67Zn", "quadrupole_coupling_size_MHz": 5.22, "highest_NQR_line_MHz": 1.57}, "Ge1": {"Vzz_1e21_V_per_m2": -0.41, "asymmetry": 0.0, "isotope": "73Ge", "quadrupole_coupling_size_MHz": 1.97, "highest_NQR_line_MHz": 0.328}, "Ge2": {"Vzz_1e21_V_per_m2": 0.98, "asymmetry": 0.0, "isotope": "73Ge", "quadrupole_coupling_size_MHz": 4.63, "highest_NQR_line_MHz": 0.772}, "As": {"Vzz_1e21_V_per_m2": -17.8, "asymmetry": 0.74, "Vzz_axis": "at 85° to its shortest bond (to Ge)", "isotope": "75As", "quadrupole_coupling_size_MHz": 134, "highest_NQR_line_MHz": 72.7}}}, "structure": {"cell": {"a": 5.818, "c": 11.288}, "sites": [["Cd", "2a", 0, 0, 0], ["Zn", "2c", 0, 0.5, 0.25], ["Ge", "2b", 0, 0, 0.5], ["Ge", "2d", 0, 0.5, 0.75], ["As", "8g", 0.2352, 0.2385, 0.6299]], "relaxed_in": "r²SCAN", "starting_structure": "a calculated one from the Open Quantum Materials Database"}, "ground_state": {"method": "r²SCAN", "program": "dft", "energy_above_hull_meV_per_atom": 10, "magnetic_order": "none"}, "notes_on_the_results": {"notes": ["By Löwdin's projections, As's p orbital along the axis of Vzz holds 1.59 electrons, and the two across it 1.17 each on average. These counts move charge from anions to cations, so they compare only between sites with like neighbours, and to about 0.03 electron. They can explain a change of tens of percent in a gradient, but no smaller one.", "The remaining notes are on the crystal's structure and ground state.", "In r²SCAN, a gap as narrow as this crystal's is often half the real one, or less."]}, "run_times": {"this_property": ["r²SCAN single point with electric field gradients (8 atoms, 200 k-points): 24 s on 4 vCPUs (AMD EPYC).", "r²SCAN single point (8 atoms, 200 k-points): 34 s on 4 vCPUs (AMD EPYC).", "Together these used 3.9 vCPU-minutes."]}}